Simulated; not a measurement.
{"film": "amorphous Ga–Zn oxide (Ga:Zn = 1:1)", "defect": "one H in an oxygen vacancy", "series": "Single H atoms in oxygen vacancies in amorphous Ga–Zn oxide (Ga:Zn = 1:1), from site to site", "method": "Plane-wave PAW DFT in our DFT code, at the one k-point (¼, ¼, ¼) and at the film's own fixed lattice. r²SCAN found the structures, with the middle of a smooth cutoff at 330 eV in the searches and then at 540 eV. HSE06, DD-PBE0 and HISS are single points at those structures, at 510 eV. DD-PBE0 has 1/ε∞ = 0.306 of exact exchange, by the film's calculated ε∞, and HISS is a double range-separated hybrid. An even number of electrons was relaxed without spin, and then tested for a lower magnetic state in r²SCAN, but in the hybrids only at saddles with a narrow gap. \"HSE06, relaxed\" is no single point, but has each structure converged again in HSE06. At each charge DFT relaxed starting structures about the site, and for a full shell that stayed there a learned potential proposed more. The lowest form at the site was taken, which needn't be the lowest in the cell. Where hops were searched, it then settled, step by step, into any lower minimum that it reaches with its electrons kept, either over less than 0.2 eV or, if that minimum is no hop away, by a way no higher than its lowest hop. Values are for the settled form unless they say otherwise. Only forms with the H on metal were searched, and a hydroxyl beside trapped electrons may lie lower. Further electrons count as the defect's if a metal within 4.2 Å of the H has a good share of them, so their trap may be a new bond beside it. Some starts at −1 moved metals or an O by 1 to 3 Å to make room for one, and how fast such a form arises is unknown. The learned potential followed up only the first round of those starts, and only where that gave a new or lower form. A formation energy has the Fermi level at the conduction edge, counts O from ½O₂ and H from ½H₂ at rest, and has Kumagai and Oba's correction for a charge's images. A level (q/q′) is the Fermi level at which those charges tie. Levels are counted from the same method's conduction edge in the perfect cell, with its atoms at rest, so a negative one is in the gap and a positive one in the band. That edge is at Γ, from a 2×2×2 mesh. Electrons that spread over more than a quarter of the atoms are the band's, and give no value. Atoms' shares and charges, lengths and harmonic wavenumbers are r²SCAN's. A free energy adds the ideal gas and three modes for each atom that comes or goes, and no other change in the film's vibrations or edges. To see whether the glass itself had relaxed, each full shell's form was undone, with any missing O put back in the best of up to 25 holes. A form one hop away wasn't, and may include such a gain. It's the end of one of the lowest few hops, and others may end lower. In, Ga and Zn count as bonded to O within 2.65, 2.35 and 2.5 Å, and to H within 2.45, 2.2 and 2.25. A bond to O is broken or made if it passes that by 0.15 Å on both sides. Coordinates are in Å from the O, the vacant site, the H or the middle of two H.", "film's_making": "The film is modelled by 8 cubic, periodic and stoichiometric cells of 162 atoms, with no surface and no hydrogen of their own. A learned potential cooled each from a melt, at 10 K/ps from 1,900 to 700 K, at no pressure. r²SCAN relaxed the cells to zero pressure, though a cube keeps a shear stress of about 1 GPa, and aged them: it put a vacancy (neutral, and +2) or a proton at each O, or a hydride beside each metal atom, relaxed, undid that and relaxed again, and kept any form that was over 0.04 eV lower with no O–O or metal–metal bond. A wider search can still find lower ones. A sputtered or ALD film isn't made so, and its structure may differ.", "known_errors": "At 34 sites r²SCAN's search was repeated with twice the effort and another seed. Of their 60 forms, 49 kept their energy within 0.05 eV. Seven came out lower, by up to 0.4 eV (about 30% of r²SCAN's gap), and four higher, by up to 0.75. Forms in five compositions were relaxed again in cells eight times as large, in r²SCAN at the lower cutoff and with no new search. Some bare vacancies then gave their electrons to the band, and fell by 0.4 to 1.5 eV (30% of r²SCAN's gap or more), so the small cell can hold forms that a film wouldn't. They were all three neutral ones whose filled level lay within 0.3 eV of the conduction edge, three of 13 from there to 0.7, and seven of nine at +1 within 0.6, but none of 13 deeper forms. With electrons kept at the defect, 39 levels moved by 0.05 eV (root mean square; 4% of that gap), and 81 formation energies by 0.06, but 20 others, in which more than five atoms move over 0.5 Å, by 0.18 (15%). At the same structures, 16 r²SCAN levels differed in VASP by 0.04 eV, and 40 formation energies by 0.07 (root mean squares; 3 and 5% of the gap). From each method's conduction edge, 29 levels lay on average 0.57 eV higher in r²SCAN than in the RPA with G₀W₀'s edge, and 0.40 higher in HSE06 (19 and 14% of G₀W₀'s gap). DD-PBE0's and HISS's differed from the RPA's by 2 and 5% of it (root mean squares), though their gaps are 17% wider. Those tests were made before starts that rearrange the film were added at −1. With about twice the starts, that form's energy then stayed within 0.05 eV at 11 of 16 sites, fell at two, by up to 0.7 eV (about half of r²SCAN's gap), and rose at three, by up to 0.5. In cells eight times as large, 20 forms with two electrons trapped beside one H were relaxed again too. Five of the nine whose filled level lay over r²SCAN's conduction edge or within 0.3 eV of it gave them to the band, but none of 11 deeper ones. With their electrons kept, their levels moved by 0.05 eV (root mean square; 3% of r²SCAN's gap). ", "lab_check": "We found no measured thermodynamic level or formation energy of this defect in an amorphous film, so those and their trends with composition are unchecked. In crystalline ZnO, r²SCAN makes H on an O site a shallow donor, as is observed. Five of hydrogen's harmonic wavenumbers in crystalline ZnO and In₂O₃ were 5.3% from measured ones in r²SCAN (root mean square, with the stretches' anharmonicity taken out), which just misses our bar of 5%. This defect's two were 8% low and 5% high. HSE06's gap of amorphous InGaZnO₄ is 21% under measured ones, and DD-PBE0's and HISS's are 8 to 9% over.", "cell": {"atoms": "Ga36 Zn36 O90", "side_Å": 12.66, "film's_density_g/cm³": 5.17}, "site": "cell 6, site 135 (GaZn3), an O that was chosen at random, apart from its cell's others", "that_O_in_the_perfect_film": {"its_metals_(and_how_many_O_each_has)": "Ga at 1.90 Å (5 O), Zn at 1.95 Å (4 O), Zn at 1.95 Å (4 O), Zn at 1.98 Å (4 O)", "Bader_charge_e": -1.29, "electron's_potential_energy_over_the_mean_at_O_eV": -0.21, "atoms_within_3.5_Å_xyz": "O 0.00 0.00 0.00; Ga 0.50 0.93 1.58; Zn -1.45 1.05 -0.76; Zn 0.12 -1.76 0.82; Zn 1.01 -0.20 -1.69; O -0.10 -0.76 2.51; O -0.73 0.44 -2.56; O 1.37 2.38 0.59; O -0.87 2.01 2.22; O 2.11 -2.24 0.89; O 1.57 -2.18 -1.94; O -0.96 2.87 -1.43; O 2.72 0.54 -1.99; O 2.13 0.82 2.55"}, "cell's_gap_eV": {"r²SCAN": 1.76, "HSE06": 2.97, "DD-PBE0": 4.23, "HISS": 3.91, "HSE06, relaxed": 2.98}, "calculated_static_permittivity_in_the_correction": 10.8, "charges": [{"charge": "+1", "starting_structures": "27", "hydrogen_is": "H on metal", "hydrogen": [{"nearest_O_Å": 2.455, "its_metals": "Zn at 1.72 Å (3 O), Zn at 1.83 Å (3 O), Ga at 2.08 Å (4 O)", "Bader_charge_e": -0.47}], "from_the_chosen_site_Å": 0.31, "film's_change": {"furthest_move": "Zn by 0.47 Å"}, "atoms_within_3.5_Å_xyz": "H 0.00 0.00 0.00; Zn -1.10 1.07 -0.78; Zn 0.45 -1.64 0.66; Ga 0.81 1.04 1.62; O 0.25 -0.64 2.36; Zn 1.38 -0.22 -2.24; O -0.41 0.44 -2.58; O 1.64 2.19 0.38; O -0.56 2.13 2.17; O -3.01 -1.19 0.30; O -0.65 2.86 -1.47; O 2.38 -2.14 0.76; O -0.44 -3.28 0.32; O -2.84 1.79 -0.29", "H's_wavenumbers_cm⁻¹": [1382, 755, 638], "formation_energy_eV": {"r²SCAN": 4.22, "HSE06": 4.39, "DD-PBE0": 4.99, "HISS": 5.09, "HSE06, relaxed": 4.4}, "of_which_the_images'_correction_in_r²SCAN_eV": 0.15, "a_lower_form_one_hop_away": {"hop": "from H on metal to a hydroxyl", "barrier_in_r²SCAN_eV": 1.21, "formation_energy_eV": {"r²SCAN": 3.84, "HSE06": 3.97, "DD-PBE0": 4.63, "HISS": 4.84, "HSE06, relaxed": 3.97}}, "to_add_for_a_free_energy_eV": {"for its O, against 0.2 bar of O₂": {"100 °C": -0.41}, "for its H, against 0.05 bar of H₂": {"100 °C": 0.29, "250 °C": 0.41}, "note": "Those two gases can't be in equilibrium together. In H₂, water sets a far lower potential for O, which wasn't calculated."}}, {"charge": "0", "starting_structures": "12, of which 1 gave electrons to the conduction band", "hydrogen_is": "H on metal", "hydrogen": [{"nearest_O_Å": 2.341, "its_metals": "Zn at 1.58 Å (3 O), Ga at 1.79 Å (4 O)", "Bader_charge_e": -0.44}], "trapped_electrons": {"of_the_highest_filled_level": "Zn with 3 O has 22% (and gains 0.30 e), Zn with 3 O has 21% (and gains 0.30 e)", "closest_of_those_metals": "Zn–Zn at 2.65 Å, against 3.09 in the perfect film"}, "from_the_chosen_site_Å": 1.0, "film's_change": {"furthest_move": "Zn by 0.33 Å"}, "trapped_electrons'_Kohn–Sham_level_eV": {"r²SCAN": -0.18, "HSE06": -0.77, "DD-PBE0": -1.87, "HISS": -1.33, "HSE06, relaxed": -0.77}, "formation_energy_eV": {"r²SCAN": 4.88, "HSE06": 4.82, "DD-PBE0": 4.92, "HISS": 5.21, "HSE06, relaxed": 4.82}}, {"charge": "−1", "starting_structures": "107, of which 37 gave electrons to the conduction band, 6 went to another place or bonding and 7 trapped their charge elsewhere in the film", "hydrogen_is": "H on metal", "hydrogen": [{"nearest_O_Å": 2.53, "its_metals": "Zn at 1.62 Å (3 O), Zn at 1.63 Å (3 O)", "Bader_charge_e": -0.43}], "trapped_electrons": {"of_the_highest_filled_level": "Ga with 3 O has 24% (and gains 0.79 e), Ga with 4 O has 14% (and gains 0.45 e)", "closest_of_those_metals": "Ga–Ga at 2.39 Å, against 3.11 in the perfect film"}, "from_the_chosen_site_Å": 0.5, "film's_change": {"furthest_move": "O by 1.58 Å", "move_over_0.5_Å": "1 O and 1 Ga", "bonds_broken": "1 Ga–O", "bonds_made": "1 Zn–O"}, "atoms_within_3.5_Å_xyz": "H 0.00 0.00 0.00; Zn 0.02 -1.28 1.00; Zn 0.78 0.10 -1.42; Zn -1.82 1.61 -0.62; O -1.61 1.52 1.22; O -0.97 0.86 -2.25; Ga -0.04 1.57 2.18; O -0.25 -0.34 2.71; O 1.01 2.60 0.83; O 1.39 -1.84 -1.77; O 1.95 -1.90 1.12; O -0.92 -2.94 0.66; O 2.46 0.89 -1.81; O -2.09 -1.96 -1.99", "H's_wavenumbers_cm⁻¹": [1814, 1122, 418], "trapped_electrons'_Kohn–Sham_level_eV": {"r²SCAN": -0.68, "HSE06": -1.46, "DD-PBE0": -2.6, "HISS": -2.12, "HSE06, relaxed": -1.46}, "formation_energy_eV": {"r²SCAN": 4.97, "HSE06": 4.64, "DD-PBE0": 4.24, "HISS": 4.7, "HSE06, relaxed": 4.62}, "of_which_the_images'_correction_in_r²SCAN_eV": 0.14, "to_add_for_a_free_energy_eV": {"for its O, against 0.2 bar of O₂": {"100 °C": -0.41}, "for its H, against 0.05 bar of H₂": {"100 °C": 0.32}, "note": "Those two gases can't be in equilibrium together. In H₂, water sets a far lower potential for O, which wasn't calculated."}}], "level_(+1/−1)_from_the_conduction_edge_eV": {"r²SCAN": 0.37, "HSE06": 0.13, "DD-PBE0": -0.38, "HISS": -0.2, "HSE06, relaxed": 0.11}, "that_level_with_the_lower_forms_one_hop_away_eV": {"r²SCAN": 0.56, "HSE06": 0.34, "DD-PBE0": -0.2, "HISS": -0.07, "HSE06, relaxed": 0.32}, "stable_charge_at_the_conduction_edge,_before_any_hop": {"r²SCAN": "+1", "HSE06": "+1", "DD-PBE0": "−1", "HISS": "−1", "HSE06, relaxed": "+1"}, "those_methods_agree_on_it": false, "formation_energy_of_this_site's_vacancy_with_no_H,_before_any_settling_elsewhere,_by_charge_eV": {"+2": {"r²SCAN": 5.89, "HSE06": 6.37, "DD-PBE0": 7.55, "HISS": 7.55, "HSE06, relaxed": 6.39}, "0": {"r²SCAN": 4.24, "HSE06": 4.09, "DD-PBE0": 4.23, "HISS": 4.58, "HSE06, relaxed": 4.08}}, "energy_of_filling_it_from_H₂,_for_each_H,_with_electrons_at_the_conduction_edge_eV": {"from charge 0 to +1": {"r²SCAN": -0.02, "HSE06": 0.3, "DD-PBE0": 0.76, "HISS": 0.51, "HSE06, relaxed": 0.32}, "from charge +2 to +1": {"r²SCAN": -1.67, "HSE06": -1.98, "DD-PBE0": -2.56, "HISS": -2.46, "HSE06, relaxed": -1.99}}, "notes": ["At charge 0, in r²SCAN, the highest filled level lies over the conduction edge or within 0.6 eV of it, so in a larger cell the band may take its electrons."], "note_on_the_runs": "A run of rough relaxations has up to four, with the time of all and the steps of the longest.", "run_times": ["rough r²SCAN relaxations of a search, in our DFT code, 65 runs (162 atoms): 56 to 2,788 s each on 4 vCPUs (AMD EPYC, AMD EPYC 9755, Intel Xeon).", "relaxations with a learned potential, and not DFT, 2 runs (162 atoms): 4 to 5 s each on one shared H100.", "r²SCAN relaxation and single point, in our DFT code, 5 runs (162 atoms): 144 to 550 s each on 8 vCPUs (AMD EPYC, AMD EPYC 9755, Intel Xeon).", "single points in HSE06, DD-PBE0, HISS, with the search for lower states, in our DFT code, 5 runs (162 atoms): 39 to 110 s each on one H100.", "HSE06 relaxation and single point, in our DFT code, 5 runs (162 atoms): 20 to 48 s each on one H100.", "r²SCAN force constants by finite differences, in our DFT code, 3 runs (162 atoms): 134 to 330 s each on 8 vCPUs (AMD EPYC, AMD EPYC 9755).", "the molecule O₂ in each method, in our DFT code (2 atoms): 79 s on one H200.", "the molecule H₂ in each method, in our DFT code (2 atoms): 50 s on one H200.", "single points in r²SCAN, HSE06, DD-PBE0, HISS, with the search for lower states, in our DFT code (162 atoms): 131 s on one H100.", "single points in HSE06, with the search for lower states, in our DFT code (162 atoms): 38 s on one H100."]}